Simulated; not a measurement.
{"formula": "W", "space_group": "Pm-3n", "property": "phonon spectrum", "method": {"name": "harmonic phonons by finite displacements in r²SCAN", "program": "The DFT code for the forces and phonopy 4.13 for the interpolation, with our own scripts for the force constants and sums", "known_error": "In our tests on crystals that r²SCAN makes metals without moments, the entropy at 298 K was typically 2% from the measured one and at worst 13% too low (13 crystals), the highest optical frequency at Γ, without any longitudinal shift, typically 4% and at worst 14% (14), and the zone's boundary wasn't tested."}, "notes": ["The force constants are from frozen waves at 4 distinct wavevectors, on a superlattice that is at least 10 Å across.", "The electrons are smeared by 0.15 eV, which weakens any anomaly that comes from the Fermi surface.", "The sums over the modes are given whether or not the crystal survives to each temperature, and leave out anharmonicity, thermal expansion and the electrons' part.", "The k-points can move a metal's low modes far: in our tests a denser mesh raised one by half in one metal, and made a large imaginary one real in another.", "An instability that the Fermi surface causes between the calculated wavevectors could be missed, as could a weak one to a uniform strain.", "The Debye temperature is that of a Debye spectrum with the same mean frequency, and can lie far from the usual one, which rests on the sound waves.", "The dispersion's lines are in the reciprocal axes of the conventional cell, and run from Γ up to the wave that doubles the primitive cell. A point with * is interpolated, which is least sure for the lowest branches, and can make a real mode imaginary.", "The values leave out spin–orbit coupling.", "The remaining notes are on the crystal's structure and ground state.", "A real form can lie above another if it is made at high pressure or temperature. DFT can also misrank two forms, as r²SCAN puts rutile above anatase, and hcp Co above bcc."], "structure": {"cell": {"a": 5.054}, "sites": [["W", "2a", 0, 0, 0], ["W", "6c", 0.25, 0, 0.5]], "relaxed_in": "r²SCAN", "starting_structure": "a calculated one from the Open Quantum Materials Database"}, "values": {"has_imaginary_modes": false, "highest_frequency_cm-1": 248, "optical_frequencies_at_gamma_cm-1": [100, 100, 100, 135, 135, 135, 136, 136, 136, 145, 145, 145, 189, 189, 189, 201, 201, 201, 244, 248, 248], "frequencies_at_zone_boundary_cm-1": {"X": [74, 74, 74, 74, 112, 112, 139, 139, 144, 144, 149, 149, 152, 152, 171, 171, 193, 193, 194, 194, 198, 198, 241, 241], "M": [80, 102, 102, 102, 128, 128, 130, 138, 150, 155, 155, 156, 159, 159, 168, 170, 181, 193, 193, 197, 197, 201, 202, 244], "R": [130, 130, 130, 130, 130, 130, 134, 134, 134, 134, 166, 166, 166, 166, 166, 166, 178, 178, 200, 200, 200, 200, 200, 200]}, "dispersion_cm-1": {"(ζ, 0, 0)": {"ζ = 0": [0, 0, 0, 100, 100, 100, 135, 135, 135, 136, 136, 136, 145, 145, 145, 189, 189, 189, 201, 201, 201, 244, 248, 248], "ζ = 1/8*": [19, 19, 47, 99, 99, 110, 130, 130, 137, 138, 141, 141, 144, 144, 146, 188, 190, 190, 198, 200, 200, 242, 246, 247], "ζ = 1/4*": [38, 38, 89, 96, 96, 122, 122, 133, 142, 142, 142, 143, 146, 146, 148, 183, 191, 191, 191, 199, 199, 233, 243, 245], "ζ = 3/8*": [57, 57, 88, 88, 115, 115, 122, 140, 140, 146, 148, 150, 150, 150, 161, 179, 180, 193, 193, 198, 198, 217, 241, 243], "ζ = 1/2": [74, 74, 74, 74, 112, 112, 139, 139, 144, 144, 149, 149, 152, 152, 171, 171, 193, 193, 194, 194, 198, 198, 241, 241]}, "(ζ, ζ, 0)": {"ζ = 0": [0, 0, 0, 100, 100, 100, 135, 135, 135, 136, 136, 136, 145, 145, 145, 189, 189, 189, 201, 201, 201, 244, 248, 248], "ζ = 1/8*": [27, 42, 57, 98, 108, 109, 127, 131, 135, 137, 143, 144, 144, 144, 147, 186, 190, 190, 198, 198, 200, 240, 244, 246], "ζ = 1/4*": [52, 79, 94, 105, 117, 125, 129, 131, 135, 137, 143, 148, 149, 151, 152, 179, 188, 191, 192, 193, 198, 231, 233, 243], "ζ = 3/8*": [74, 90, 106, 109, 119, 126, 135, 138, 147, 148, 154, 154, 156, 156, 161, 173, 183, 184, 186, 195, 196, 216, 218, 243], "ζ = 1/2": [80, 102, 102, 102, 128, 128, 130, 138, 150, 155, 155, 156, 159, 159, 168, 170, 181, 193, 193, 197, 197, 201, 202, 244]}, "(ζ, ζ, ζ)": {"ζ = 0": [0, 0, 0, 100, 100, 100, 135, 135, 135, 136, 136, 136, 145, 145, 145, 189, 189, 189, 201, 201, 201, 244, 248, 248], "ζ = 1/8*": [46, 46, 66, 106, 108, 108, 129, 131, 131, 140, 140, 142, 147, 147, 147, 187, 187, 192, 197, 197, 198, 239, 243, 243], "ζ = 1/4*": [86, 86, 114, 125, 125, 129, 131, 131, 132, 138, 142, 142, 149, 149, 153, 180, 180, 190, 190, 192, 196, 230, 233, 233], "ζ = 3/8*": [113, 113, 125, 129, 129, 137, 137, 138, 143, 143, 150, 153, 153, 154, 166, 172, 172, 186, 187, 187, 193, 218, 218, 218], "ζ = 1/2": [130, 130, 130, 130, 130, 130, 134, 134, 134, 134, 166, 166, 166, 166, 166, 166, 178, 178, 200, 200, 200, 200, 200, 200]}}, "density_of_states": {"bin_width_cm-1": 20, "percent_of_modes": [0, 0, 1, 3, 6, 9, 16, 25, 8, 20, 4, 5, 3]}, "mean_frequency_cm-1": 156, "debye_temperature_of_the_mean_frequency_K": 299, "widest_gap_cm-1": 0, "zero_point_energy_meV_per_atom": 29.0, "vibrational_free_energy_meV_per_atom": {"50 K": 29, "100 K": 25, "200 K": 6, "298 K": -23, "600 K": -159, "1000 K": -397}, "vibrational_entropy_J_per_K_mol_atoms": {"50 K": 2.6, "100 K": 10.7, "200 K": 24.5, "298 K": 33.8, "600 K": 50.8, "1000 K": 63.4}, "isochoric_heat_capacity_J_per_K_mol_atoms": {"50 K": 6.8, "100 K": 16.6, "200 K": 22.4, "298 K": 23.7, "600 K": 24.6, "1000 K": 24.8}, "isochoric_specific_heat_at_298_K_J_per_g_K": 0.129, "mean_on_site_force_constant_N_per_m": {"W": 283}, "rms_displacement_along_one_axis_at_298_K_Å": {"W": 0.049}, "rms_displacement_along_one_axis_at_0_K_Å": {"W": 0.026}}, "measured": ["Measured on W (Im-3m): Debye temperature 383 K (calorimetric, low-temperature limit).", "Measured on W (Im-3m): Debye temperature 400 K (low-temperature value).", "Measured on W (Im-3m): Debye temperature 383 K (compiled low-temperature limit).", "Measured on W (bcc, Im-3m): heat capacity 23.9 J/(mol K) (273 K).", "Measured on W (Im-3m): heat capacity 24.35 J/(mol K) (300 K, recommended value from evaluated calorimetry).", "Measured on W (Im-3m): heat capacity 24.6 J/(mol K) (298 K).", "Measured on W (Im-3m): standard entropy 33 J/(mol K), or 33 J/(K·mol of atoms) (298 K).", "Measured on W (bcc, Im-3m): standard entropy 33.5 J/(mol K) (298 K).", "Measured on W (Im-3m): standard entropy 32.6 J/(mol K) (298.15 K, evaluated compilation)."], "ground_state": {"method": "r²SCAN", "program": "dft", "energy_above_hull_meV_per_atom": 111, "magnetic_order": "none"}, "notes_on_the_results": {"notes": ["The zone's boundary is listed only where a wave doubles the cell. The softest mode there moves the atoms mostly across the wavevector.", "The spectrum has no gap wider than 6 cm⁻¹.", "The remaining notes are on the crystal's structure and ground state.", "The crystal lies 111 meV per atom above another structure of this formula, a measured one (COD 9006486) in space group Im-3m."]}, "run_times": {"this_property": ["r²SCAN single point (8 atoms, 864 k-points): 13 s on 4 vCPUs (AMD EPYC).", "r²SCAN single point, 8 runs: from 39 s to 1.7 min (both of those: 16 atoms, 432 k-points) on 16 vCPUs (AMD EPYC), summing to 8.5 min.", "phonopy, phonon spectrum and thermal properties from given force constants (8 atoms): 2 s on 4 vCPUs (AMD EPYC).", "phonopy, phonon density of states from given force constants (8 atoms): 1 s on 4 vCPUs (AMD EPYC).", "phonopy, phonon dispersion from given force constants (8 atoms): 1 s on 4 vCPUs (AMD EPYC).", "Together these used 2.3 vCPU-hours."]}}